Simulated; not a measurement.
{"material": "amorphous SiO₂/largely crystalline HfO₂ with an oxide layer of U", "family": "dipole layers between amorphous silica and largely crystalline hafnia", "design": {"dopant": "U", "codopant": null, "share": 50}, "added_cations_1e14_per_cm2": {"U": 7.26}, "method": "Learned potentials made this structure. NEP89 quenched the two films, and PET-MAD relaxed them, and then, with every mass set to 25 u, melted the middle of the stack at 5000 K, held it at 3200 K for 4.5 ps, cooled it to 1400 K in 9 ps and then to 100 K, and relaxed it. r²SCAN at 500 eV (PAW, Γ point, dipole correction) then relaxed it for up to 12 steps, towards 0.12 eV/Å. Atoms tagged 0 stayed where the potentials put them, and those tagged 2 moved as one body. The undoped stacks' and crystalline oxides' values were calculated beforehand in the DFT code, with the same PAW files. A threshold shift is the vacuum step of a blank, which is the same stack with a layer of HfO₂, less this stack's.", "check_against_measurements": "This method missed its check: for six elements, differences between mean shifts were 0.32 V off, where 0.25 was allowed and predicting no change gives 0.44. That supports a large change's direction, and not its size. The other quantities are unchecked. No measured shift was compared for U.", "limits": "There is no silicon channel, gate metal or fixed charge, and the layer was put at the interface by hand. The potentials have no explicit long-range electrostatics. PET-MAD's energies favour large dipoles more than r²SCAN's do, so it probably exaggerates differences between layers. The slab's free faces can set its gap. The melt's height is fixed by an assumed volume for each oxide, which the added thickness mostly repeats.", "note": "This is one small glass. Its step scatters from glass to glass by 0.6 to 1.2 V, depending on the layer, so only the mean of many is a prediction. A state's shares are as the DFT code divides it among the atoms, and another division would give other shares.", "zero_of_the_shifts": "The blank only adds HfO₂ to HfO₂, which should shift nothing, yet its vacuum step lies 0.26 ± 0.05 V from that of the stack with no layer, for an unknown cause. So the zero of these shifts is unsure by about that much, and those from the blank were mostly more negative than the measured ones.", "threshold_shift_of_all_cells_V": {"mean": -0.264, "standard_error": 0.067, "cells": 119, "mean_from_the_stack_with_no_layer": -0.005}, "r2SCAN": {"vacuum_step_hafnia_less_silica_eV": -1.342, "slab_gap_eV": 1.372, "highest_filled_state_shares": {"O": 0.96, "Si": 0.0, "Hf": 0.04, "U": 0.0}, "lowest_empty_state_shares": {"O": 0.13, "Si": 0.0, "Hf": 0.01, "U": 0.86}, "threshold_shift_V": 0.065, "largest_force_left_eV_per_angstrom": 0.391, "dopants": {"U": {"effective_coordination_number": 4.4, "oxygen_bond_angstrom": 2.004, "share_of_its_oxygens_on_Si": 0.16, "share_of_its_oxygens_on_Hf": 0.47}}, "Si_O_Si_bridges": 41, "oxygens_on_one_Si": 14, "O_O_bonds": 0}, "structure_from_the_learned_potentials": {"cell_angstrom": [10.5, 10.5, 31.0], "elements": "O O O O O O Si O Si Si Si O O O O O Si Si Si O O O O O O Si Si Si O O O Si O O O O Si O O O O Si O O O O Si Si O O Si Si O O Si O O O O O Si Si Si Si O O O Si O O O Si O O Hf O O Hf Hf Hf O O O Hf O O O O Hf O O O Hf O O Hf O O O O Hf O Hf O O Hf O O O O O O Hf Hf Hf O Hf Hf O O O Hf Hf O Hf O O O Hf O Hf O O O O O O O O Hf Hf O O Hf O O O O O O O O O O U O U O O O O O U O O O U O O U O O U U O U", "tags": "01000110010010111010110110011101111010000110111101110000110000011010101022221112112112212212212122211122122221112211111112221112121121212122221111111111111111111111111111111111", "positions_angstrom": [[2.609, 7.785, 8.438], [4.713, 7.547, 14.549], [5.663, 5.964, 8.654], [4.306, 8.141, 6.489], [8.296, 1.01, 6.326], [7.041, 6.287, 18.316], [9.085, 1.036, 12.371], [8.242, 5.737, 7.649], [5.286, 4.387, 8.588], [8.741, 3.875, 11.228], [10.488, 8.053, 6.603], [6.395, 3.799, 7.579], [3.109, 3.625, 18.946], [2.153, 3.563, 5.869], [5.175, 3.726, 10.054], [1.236, 9.781, 9.616], [5.073, 9.121, 14.633], [8.825, 5.439, 6.163], [1.28, 8.203, 9.247], [3.838, 4.085, 7.926], [4.335, 1.332, 9.956], [1.845, 4.664, 10.163], [0.274, 1.742, 6.159], [6.358, 3.705, 13.568], [9.631, 7.109, 17.629], [6.728, 1.001, 6.656], [0.624, 3.317, 6.403], [9.196, 1.914, 15.173], [7.703, 6.926, 9.986], [9.987, 0.542, 11.114], [6.477, 1.127, 8.284], [5.506, 0.36, 9.369], [0.673, 5.751, 12.402], [6.262, 10.135, 10.604], [3.842, 3.292, 12.113], [6.797, 8.0, 7.673], [0.887, 3.525, 9.531], [1.538, 8.068, 6.085], [9.853, 0.628, 8.354], [2.889, 5.972, 6.414], [6.051, 10.086, 6.232], [1.766, 5.924, 11.238], [1.253, 1.946, 9.736], [4.785, 4.361, 5.509], [2.574, 4.122, 16.059], [5.349, 9.835, 13.179], [7.271, 4.715, 18.603], [0.311, 0.606, 9.702], [9.567, 6.902, 5.865], [9.996, 3.754, 10.286], [6.278, 0.159, 12.142], [7.411, 5.833, 11.159], [9.976, 4.324, 5.834], [4.895, 9.647, 8.554], [7.15, 6.618, 8.466], [6.222, 2.207, 5.672], [9.13, 9.858, 19.662], [1.243, 7.29, 10.542], [7.487, 4.775, 5.4], [0.604, 3.731, 7.958], [3.409, 4.463, 6.392], [5.507, 8.925, 7.235], [6.265, 3.812, 5.958], [4.729, 2.499, 11.04], [8.497, 4.552, 19.593], [0.049, 7.833, 8.255], [1.928, 2.146, 21.286], [2.859, 7.511, 6.854], [6.105, 6.101, 12.007], [9.984, 9.557, 6.254], [5.817, 1.711, 11.978], [9.77, 0.587, 6.747], [8.874, 3.562, 23.586], [1.881, 8.813, 23.593], [7.124, 10.226, 24.071], [3.624, 1.167, 25.6], [3.648, 0.167, 19.292], [8.119, 1.131, 20.224], [3.101, 10.019, 17.221], [5.376, 2.314, 25.174], [8.552, 2.527, 12.036], [6.68, 8.722, 17.978], [3.63, 8.858, 25.551], [8.776, 3.889, 21.442], [2.015, 6.599, 14.877], [1.877, 6.091, 23.783], [7.127, 6.417, 25.595], [0.485, 3.605, 18.977], [7.126, 4.976, 24.07], [1.877, 3.563, 23.589], [8.832, 9.485, 16.72], [5.379, 3.56, 23.587], [3.626, 10.226, 24.074], [7.165, 6.22, 15.612], [8.876, 8.811, 23.589], [10.208, 0.245, 17.88], [0.128, 6.417, 25.598], [5.375, 0.839, 23.786], [7.126, 1.168, 25.596], [7.582, 7.517, 21.494], [5.352, 7.391, 18.744], [3.806, 8.184, 17.686], [8.875, 2.314, 25.171], [3.628, 3.609, 25.545], [2.689, 1.629, 17.302], [1.878, 7.562, 25.175], [1.877, 0.841, 23.785], [0.126, 1.169, 25.598], [3.628, 6.415, 25.596], [7.542, 4.032, 17.118], [4.592, 4.985, 14.715], [7.11, 2.605, 21.319], [0.126, 10.228, 24.074], [3.627, 4.976, 24.069], [5.153, 0.089, 20.813], [10.328, 1.682, 16.352], [5.474, 3.884, 21.192], [4.596, 5.037, 12.744], [5.187, 6.02, 20.338], [8.824, 3.479, 14.773], [5.168, 3.086, 16.647], [5.377, 7.563, 25.171], [1.876, 2.314, 25.173], [0.126, 8.859, 25.549], [5.8, 7.135, 21.838], [6.965, 5.076, 22.02], [0.064, 4.718, 21.966], [8.876, 0.838, 23.783], [1.801, 10.5, 20.847], [5.375, 8.811, 23.586], [6.98, 0.135, 17.192], [3.539, 10.328, 21.957], [5.377, 6.088, 23.781], [3.702, 4.62, 21.976], [7.124, 8.86, 25.546], [0.937, 0.788, 19.249], [7.126, 3.61, 25.547], [6.49, 9.236, 15.493], [0.123, 3.61, 25.544], [0.126, 4.978, 24.071], [8.877, 7.563, 25.174], [8.877, 6.09, 23.783], [0.156, 10.026, 21.938], [9.033, 8.836, 21.378], [5.204, 8.559, 20.48], [9.588, 6.829, 14.735], [6.279, 0.767, 19.206], [3.735, 9.746, 15.354], [7.658, 1.473, 15.634], [10.108, 7.426, 20.408], [0.842, 3.695, 13.968], [7.234, 10.292, 21.671], [7.492, 4.392, 10.334], [1.84, 5.707, 20.307], [3.5, 6.402, 15.946], [1.852, 6.2, 17.68], [1.356, 3.632, 17.342], [9.608, 2.225, 20.887], [4.595, 2.141, 20.641], [1.933, 8.625, 20.012], [7.82, 0.066, 12.599], [9.763, 1.13, 13.846], [6.688, 3.801, 15.366], [5.992, 3.833, 19.154], [10.45, 4.73, 16.412], [5.034, 0.583, 17.102], [10.476, 5.23, 14.282], [8.44, 1.267, 18.192], [4.738, 5.898, 17.265], [1.85, 3.972, 20.973], [8.649, 5.264, 12.166], [3.206, 6.109, 11.909], [8.061, 7.642, 16.449], [4.435, 2.192, 18.345], [1.167, 9.306, 17.408], [0.868, 7.382, 18.895]]}, "structure_after_r2SCAN": {"cell_angstrom": [10.5, 10.5, 31.0], "elements": "O O O O O O Si O Si Si Si O O O O O Si Si Si O O O O O O Si Si Si O O O Si O O O O Si O O O O Si O O O O Si Si O O Si Si O O Si O O O O O Si Si Si Si O O O Si O O O Si O O Hf O O Hf Hf Hf O O O Hf O O O O Hf O O O Hf O O Hf O O O O Hf O Hf O O Hf O O O O O O Hf Hf Hf O Hf Hf O O O Hf Hf O Hf O O O Hf O Hf O O O O O O O O Hf Hf O O Hf O O O O O O O O O O U O U O O O O O U O O O U O O U O O U U O U", "tags": "01000110010010111010110110011101111010000110111101110000110000011010101022221112112112212212212122211122122221112211111112221112121121212122221111111111111111111111111111111111", "positions_angstrom": [[2.609, 7.785, 8.438], [4.801, 8.018, 14.771], [5.663, 5.964, 8.654], [4.306, 8.141, 6.489], [8.296, 1.01, 6.326], [7.314, 6.835, 18.203], [9.215, 1.173, 12.4], [8.242, 5.737, 7.649], [5.286, 4.387, 8.588], [8.863, 3.962, 11.22], [10.488, 8.053, 6.603], [6.395, 3.799, 7.579], [3.326, 4.145, 18.894], [2.153, 3.563, 5.869], [5.185, 3.787, 10.083], [1.211, 9.733, 9.662], [5.222, 9.59, 14.668], [8.825, 5.439, 6.163], [1.274, 8.163, 9.26], [3.838, 4.085, 7.926], [4.382, 1.324, 9.99], [1.976, 4.599, 10.083], [0.274, 1.742, 6.159], [6.506, 3.781, 13.584], [9.853, 7.857, 17.576], [6.728, 1.001, 6.656], [0.624, 3.317, 6.403], [9.389, 2.263, 15.123], [7.736, 6.979, 9.952], [10.079, 0.66, 11.131], [6.477, 1.127, 8.284], [5.538, 0.346, 9.37], [0.9, 5.469, 12.379], [6.353, 10.16, 10.593], [3.934, 3.241, 12.165], [6.797, 8.0, 7.673], [0.966, 3.483, 9.497], [1.538, 8.068, 6.085], [9.853, 0.628, 8.354], [2.889, 5.972, 6.414], [6.051, 10.086, 6.232], [1.874, 5.842, 11.154], [1.339, 1.904, 9.658], [4.785, 4.361, 5.509], [2.866, 4.712, 16.312], [5.436, 10.071, 13.132], [7.54, 5.261, 18.497], [0.344, 0.602, 9.682], [9.567, 6.902, 5.865], [10.105, 3.743, 10.288], [6.435, 0.29, 12.088], [7.507, 5.891, 11.123], [9.976, 4.324, 5.834], [4.895, 9.647, 8.554], [7.15, 6.618, 8.466], [6.222, 2.207, 5.672], [9.427, 10.402, 19.689], [1.231, 7.194, 10.532], [7.487, 4.775, 5.4], [0.604, 3.731, 7.958], [3.409, 4.463, 6.392], [5.507, 8.925, 7.235], [6.265, 3.812, 5.958], [4.802, 2.511, 11.027], [8.753, 5.078, 19.491], [0.049, 7.833, 8.255], [2.155, 2.947, 21.23], [2.859, 7.511, 6.854], [6.214, 6.137, 12.002], [9.984, 9.557, 6.254], [6.05, 1.849, 11.847], [9.77, 0.587, 6.747], [9.19, 4.241, 23.509], [2.197, 9.492, 23.516], [7.44, 10.905, 23.995], [3.94, 1.846, 25.524], [3.786, 0.899, 19.267], [8.344, 1.688, 20.254], [3.308, 10.573, 17.19], [5.692, 2.992, 25.097], [8.673, 2.666, 12.11], [6.871, 9.242, 17.945], [3.946, 9.537, 25.475], [9.15, 4.477, 21.345], [2.251, 6.736, 14.622], [2.193, 6.77, 23.707], [7.443, 7.096, 25.519], [0.866, 4.433, 19.281], [7.442, 5.655, 23.993], [2.193, 4.242, 23.512], [8.99, 10.072, 16.619], [5.695, 4.239, 23.51], [3.941, 10.904, 23.998], [7.281, 6.873, 15.501], [9.192, 9.49, 23.513], [10.325, 0.673, 17.885], [0.444, 7.096, 25.521], [5.691, 1.518, 23.709], [7.442, 1.847, 25.519], [7.885, 8.274, 21.386], [5.561, 7.941, 18.694], [3.803, 8.73, 17.922], [9.191, 2.993, 25.094], [3.943, 4.287, 25.469], [2.931, 2.216, 17.2], [2.194, 8.241, 25.099], [2.192, 1.519, 23.708], [0.442, 1.847, 25.522], [3.944, 7.094, 25.52], [7.858, 4.648, 16.99], [4.856, 5.338, 14.591], [7.427, 3.264, 21.252], [0.442, 10.906, 23.997], [3.942, 5.655, 23.993], [5.43, 0.652, 20.888], [10.492, 2.1, 16.342], [5.844, 4.531, 21.159], [4.703, 5.039, 12.631], [5.568, 6.63, 20.274], [9.117, 3.842, 14.684], [5.571, 3.53, 16.608], [5.693, 8.242, 25.095], [2.192, 2.992, 25.097], [0.441, 9.538, 25.472], [6.139, 7.788, 21.777], [7.32, 5.758, 21.937], [0.402, 5.443, 21.861], [9.192, 1.516, 23.707], [1.991, 11.442, 20.792], [5.69, 9.49, 23.51], [7.175, 0.611, 17.14], [3.726, 11.042, 21.87], [5.693, 6.767, 23.704], [4.055, 5.33, 21.894], [7.44, 9.538, 25.469], [1.136, 1.605, 19.029], [7.442, 4.289, 25.471], [6.62, 9.817, 15.474], [0.439, 4.289, 25.468], [0.442, 5.657, 23.994], [9.193, 8.242, 25.098], [9.193, 6.769, 23.707], [0.463, 10.734, 21.866], [9.573, 9.269, 21.311], [5.41, 9.167, 20.428], [9.828, 6.923, 14.765], [6.458, 1.348, 19.217], [3.899, 10.28, 15.347], [7.827, 1.99, 15.608], [10.557, 7.892, 20.336], [1.246, 3.858, 14.373], [7.371, 11.004, 21.685], [7.569, 4.419, 10.346], [2.448, 6.606, 20.237], [3.668, 6.653, 15.864], [1.907, 6.784, 17.579], [1.504, 3.792, 17.455], [9.868, 2.742, 20.884], [4.88, 2.786, 20.607], [2.013, 9.511, 19.978], [7.96, 0.18, 12.601], [9.901, 1.33, 13.879], [6.912, 4.243, 15.295], [6.253, 4.416, 19.064], [10.708, 4.95, 16.658], [5.208, 1.07, 17.126], [10.835, 5.396, 14.377], [8.618, 1.76, 18.2], [4.934, 6.449, 17.264], [2.214, 4.808, 20.908], [8.804, 5.411, 12.071], [3.335, 6.102, 11.767], [8.351, 8.055, 16.451], [4.712, 2.694, 18.429], [1.385, 9.87, 17.363], [1.474, 8.067, 18.859]]}, "run_times": ["melt and quench of 2 cells with the learned potential PET-MAD, 64 runs (176 atoms): 2,322 to 5,152 s each on 4 vCPUs (AMD EPYC, Intel Xeon).", "r²SCAN relaxation, 127 runs (176 atoms): 468 to 9,899 s each on 16 vCPUs (AMD EPYC, Intel Xeon).", "HSE06 single point, 4 runs (176 atoms): 691 to 1,403 s each on 16 vCPUs (AMD EPYC, Intel Xeon)."]}